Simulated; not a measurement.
{"formula": "NaScSn2Cl8", "space_group": "P2/m", "property": "orbital make-up of the electronic states", "method": {"name": "r²SCAN+rVV10, with Löwdin's projections of the states", "program": "our DFT code", "known_error": "In our tests on 61 crystals, our DFT code and VASP agreed within 0.05 eV on a centre and 1 point on a share nine times in ten, but another choice of orbitals often changes a share by 10 to 60% of itself, and typically moves a centre by 0.1 eV, or by 0.3 for an early metal's d and 0.7 for a metal's p."}, "notes": ["Our DFT code projects the states on free atoms' orbitals, made orthogonal by Löwdin's method, and our own script averages over energy, so counts and shares are approximate.", "A shell's centre is the mean energy of the middle 80% of its filled states, over all its element's atoms, and its marks are the means around their 10% and 90% points. Its count includes its share of the bonds, so a formally empty shell has one too.", "Energies are from the valence-band top, and states are counted down to −17 eV. A shell may have gaps between its marks, so its centre is a mean and needn't be a level. Weight in a distant band can pull a mark far out, and the centre too.", "The shares of the highest filled and the lowest empty state are means over any states that are degenerate with them. Those within 0.3 eV can differ, since a flatter band nearby can outweigh that state.", "The rest of the states lies in shells that aren't named, such as most elements' outer s, or in no orbital, as between the atoms. Most metals' empty p shells aren't projected on, so their neighbours' counts and shares take in part of that weight.", "The d shell of Sc is wide enough to take in part of the neighbours' states, so its weight in the filled states can be too high.", "These states are calculated without spin–orbit coupling, which would split Sn 5p.", "The remaining notes are on the crystal's structure and ground state.", "The gap of a halide in r²SCAN+rVV10 is typically 25 to 35% too narrow, by our tests."], "values": {"filled_shells": {"Sc 3d": {"electrons_per_atom": 1.5, "centre_eV": null, "lower_mark_eV": null, "upper_mark_eV": -1.7}, "Sn 5s": {"electrons_per_atom": 1.9, "centre_eV": -4.58, "lower_mark_eV": -7.6, "upper_mark_eV": -0.3}, "Sn 5p": {"electrons_per_atom": 1.3, "centre_eV": null, "lower_mark_eV": null, "upper_mark_eV": -2.3}, "Cl 3p": {"electrons_per_atom": 5.5, "centre_eV": -2.67, "lower_mark_eV": -4.2, "upper_mark_eV": -1.4}}, "shares_within_0.3_eV_of_the_valence_band_top_percent": {"Cl 3p": 63, "Sn 5s": 32, "Sn 5p": 2, "Sc 3d": 1, "the rest": 2}, "shares_within_0.3_eV_of_the_conduction_band_bottom_percent": {"Sc 3d": 73, "Sn 5p": 17, "Cl 3p": 6, "the rest": 4}, "shares_of_the_highest_filled_state_percent": {"Cl 3p": 64, "Sn 5s": 32, "Sc 3d": 2, "Sn 5p": 1, "the rest": 1}, "shares_of_the_lowest_empty_state_percent": {"Sc 3d": 71, "Sn 5p": 23, "Cl 3p": 2, "the rest": 4}}, "structure": {"cell": {"a": 6.247, "b": 7.88, "c": 6.639, "beta": 92.18}, "sites": [["Na", "1a", 0, 0, 0], ["Sc", "1b", 0, 0.5, 0], ["Sn", "2l", 0.5, 0.2561, 0.5], ["Cl", "2m", 0.2687, 0, 0.648], ["Cl", "2n", 0.2008, 0.5, 0.6884], ["Cl", "4o", 0.2391, 0.2687, 0.1402]], "relaxed_in": "r²SCAN+rVV10", "starting_structure": "a calculated one from the Alexandria database"}, "ground_state": {"method": "r²SCAN+rVV10", "program": "our DFT code", "energy_above_hull_meV_per_atom": 47, "magnetic_order": "none"}, "notes_on_the_results": {"notes": ["Part of Sc 3d lies far down, among the s bands, which pull its lower mark down to −11.8 eV, and can pull its centre too, which comes out at −3.68 eV, so neither is given as a value.", "Part of Sn 5p lies far down, among the s bands, which pull its lower mark down to −15.0 eV, and can pull its centre too, which comes out at −5.23 eV, so neither is given as a value."]}, "run_times": {"this_property": ["Our DFT code, r²SCAN+rVV10 single point with density of states (12 atoms, 4×4×4 k-mesh, 567-point k-mesh for the density of states): 21 s on 16 vCPUs (AMD EPYC)."]}}